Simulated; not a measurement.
{"formula": "AlN", "space_group": "P6_3mc", "property": "core-level binding energy in X-ray photoemission", "of": {"line": "N 1s"}, "method": {"name": "HSE06 without the valence electrons' spin–orbit coupling, with a core electron taken out of one atom in a supercell of 72 atoms, and the valence electrons relaxed (ΔSCF)", "program": "dft", "known_error": "In our tests without moments, this calculation in HSE06 missed 25 measured lines of B to Ti by 0.45 eV on average, mostly on the low side."}, "notes": ["The hole leaves the supercell charged. The DFT code adds 0.54 eV for its periodic images, with the electrons' permittivity of 4.1 to 4.3 that it gives in r²SCAN.", "Counted from the valence band's top, an energy tells as much of that top as of the atom's charge, and a spectrum that is counted from the Fermi level would lie higher.", "The energies are the calculation's own, with no measured line to set their scale. In the supercell, the DFT code's search for a lower state of the electrons was off. Satellites, vibrations and surfaces are left out.", "The remaining notes are on the crystal's structure and ground state.", "The gap in r²SCAN is typically 20 to 30% too narrow, by our tests."], "caution": "The crystal's structure or ground state is in some doubt; see the notes after the results.", "values": {"binding_energy_from_the_valence_band_top_eV": 393.85, "counted_from": "the valence band's top"}, "structure": {"cell": {"a": 3.107, "c": 4.979}, "sites": [["Al", "2b", "1/3", "2/3", 0], ["N", "2b", "1/3", "2/3", 0.3816]], "relaxed_in": "r²SCAN", "starting_structure": "a measured one from the Crystallography Open Database"}, "measured": ["The measured binding energy of the core level of its N atoms is 393.87 eV, for the 1s line, counted from the valence band's top, at room temperature, by x-ray photoemission, on a film (Veal et al., Applied Physics Letters, 2008)."], "ground_state": {"method": "r²SCAN", "program": "dft", "energy_above_hull_meV_per_atom": 0, "magnetic_order": "none"}, "notes_on_the_results": {"notes": ["The same calculation in plain r²SCAN gives 394.89 eV. Part of that difference is the core's own, and alike in all of the element's crystals.", "The remaining notes are on the crystal's structure and ground state.", "Only estimates put some other structures of this formula higher, so one may still be lower. They rest partly on a stored DFT result in the DFT code's r²SCAN, and partly on structures that a learned potential relaxed, and DFT didn't."]}, "run_times": {"this_property": ["HSE06 single point (4 atoms, 144 k-points): 6 s on 16 vCPUs (AMD EPYC).", "r²SCAN DFPT permittivity and Born charges with their ground state (4 atoms, 320 k-points, 320-point k-mesh for the density and further k-points of its own for the field's response): 5 s on 4 vCPUs (AMD EPYC).", "pydefect, image-charge correction: 2 s on 4 vCPUs (AMD EPYC).", "HSE06 ΔSCF core-level binding energy from a ground state and a spin-polarised core-hole run (72 atoms, 2×2×2 k-mesh): 5.7 min on 16 vCPUs (AMD EPYC).", "r²SCAN single point (4 atoms, 144 k-points): 3 s on 4 vCPUs (AMD EPYC).", "r²SCAN ΔSCF core-level binding energy from a ground state and a spin-polarised core-hole run (72 atoms, 2×2×2 k-mesh): 23 s on 16 vCPUs (Intel Xeon).", "Together these used 99 vCPU-minutes."]}}